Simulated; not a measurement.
{"formula": "SbAs3Se6", "space_group": "P2_1/m", "property": "Bader charges", "method": {"name": "r²SCAN+rVV10, with Bader's analysis of the density", "program": "our DFT code", "known_error": "In our tests on over 100 crystals, our DFT code's and VASP's mean charges of an element differed by 0.01 e in the median, and by about 0.3 e at most, in perchlorates, where our DFT code's match a calculation with all the electrons."}, "notes": ["Sites are numbered by element in the order of the structure's list, and are given only where an element's atoms differ by 0.05 e or more.", "A Bader charge is not an oxidation state: in a salt it's usually smaller, and in an alloy it also counts how the atoms share the space.", "Our own script averages the atoms' charges, and gives any maximum of the density on a bond between two like atoms of a non-metal or metalloid to those atoms.", "The values leave out spin–orbit coupling.", "The remaining notes are on the crystal's structure and ground state.", "Without spin–orbit coupling, a narrow gap in r²SCAN+rVV10 of a compound of Sb, Te, Hg or Tl can be too wide as well as too narrow."], "values": {"mean_charges_e": {"Sb": 1.01, "As": 0.61, "Se": -0.47}, "charges_of_unlike_sites_e": {"As1": 0.66, "As2": 0.62, "As3": 0.55, "Se1": -0.37, "Se2": -0.46, "Se3": -0.44, "Se4": -0.5, "Se5": -0.43, "Se6": -0.63}, "mean_basin_volumes_Å3": {"Sb": 23.7, "As": 19.0, "Se": 29.3}}, "structure": {"cell": {"a": 11.642, "b": 3.809, "c": 12.126, "beta": 107.32}, "sites": [["Sb", "2e", 0.1679, 0.25, 0.4781], ["As", "2e", 0.3645, 0.25, 0.947], ["As", "2e", 0.5882, 0.25, 0.6299], ["As", "2e", 0.9143, 0.25, 0.1488], ["Se", "2e", 0.14, 0.25, 0.9928], ["Se", "2e", 0.2532, 0.25, 0.2959], ["Se", "2e", 0.5602, 0.25, 0.8944], ["Se", "2e", 0.6041, 0.25, 0.437], ["Se", "2e", 0.7385, 0.25, 0.2149], ["Se", "2e", 0.984, 0.25, 0.6312]], "relaxed_in": "r²SCAN+rVV10", "starting_structure": "a calculated one from the Alexandria database"}, "ground_state": {"method": "r²SCAN+rVV10", "program": "our DFT code", "energy_above_hull_meV_per_atom": 27, "magnetic_order": "none"}, "run_times": {"this_property": ["Our DFT code, r²SCAN+rVV10 single point with Bader charges (20 atoms, 72 k-points): 26 s on 16 vCPUs (AMD EPYC)."]}}